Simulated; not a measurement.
{"formula": "Pd5Sn7", "space_group": "I4mm", "property": "Bader charges", "method": {"name": "r²SCAN, with Bader's analysis of the density", "program": "our DFT code", "known_error": "In our tests on over 100 crystals, our DFT code's and VASP's mean charges of an element differed by 0.01 e in the median, and by about 0.3 e at most, in perchlorates, where our DFT code's match a calculation with all the electrons."}, "notes": ["Sites are numbered by element in the order of the structure's list, and are given only where an element's atoms differ by 0.05 e or more.", "A Bader charge is not an oxidation state: in a salt it's usually smaller, and in an alloy it also counts how the atoms share the space.", "Our own script averages the atoms' charges, and gives any maximum of the density on a bond between two like atoms of a non-metal or metalloid to those atoms.", "Electrons between the atoms, as in an electride, count as an atom's unless the density has a maximum there.", "The values leave out spin–orbit coupling."], "values": {"mean_charges_e": {"Pd": -0.64, "Sn": 0.45}, "charges_of_unlike_sites_e": {"Sn1": 0.55, "Sn2": 0.4, "Sn3": 0.46}, "mean_basin_volumes_Å3": {"Pd": 19.6, "Sn": 22.2}}, "structure": {"cell": {"a": 8.735, "c": 6.632}, "sites": [["Pd", "2a", 0, 0, 0], ["Pd", "8d", 0.2445, 0, 0.3487], ["Sn", "2a", 0, 0, 0.6127], ["Sn", "4b", 0, 0.5, 0.1058], ["Sn", "8c", 0.2153, 0.2153, 0.0215]], "relaxed_in": "r²SCAN", "starting_structure": "a calculated one from the Alexandria database"}, "ground_state": {"method": "r²SCAN", "program": "our DFT code", "energy_above_hull_meV_per_atom": 47, "magnetic_order": "none"}, "run_times": {"this_property": ["Our DFT code, r²SCAN single point with Bader charges (12 atoms, 320 k-points): 62 s on 4 vCPUs (Intel Xeon)."]}}